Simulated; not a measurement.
{"formula": "CaAgGe2O6", "space_group": "C2/c", "property": "Bader charges", "method": {"name": "r²SCAN, with Bader's analysis of the density", "program": "our DFT code", "known_error": "In our tests on over 100 crystals, our DFT code's and VASP's mean charges of an element differed by 0.01 e in the median, and by about 0.3 e at most, in perchlorates, where our DFT code's match a calculation with all the electrons."}, "notes": ["Sites are numbered by element in the order of the structure's list, and are given only where an element's atoms differ by 0.05 e or more.", "A Bader charge is not an oxidation state: in a salt it's usually smaller, and in an alloy it also counts how the atoms share the space.", "Our own script averages the atoms' charges, and gives any maximum of the density on a bond between two like atoms of a non-metal or metalloid to those atoms.", "The remaining notes are on the crystal's structure and ground state.", "r²SCAN can choose the wrong magnetic order, or give one to a crystal that really has none."], "caution": "The crystal's structure or ground state is in some doubt; see the notes after the results.", "structure": {"cell": {"a": 10.498, "b": 9.696, "c": 5.679, "beta": 108.54}, "sites": [["Ag", "4e", 0, 0.2271, 0.25], ["Ca", "4e", 0, 0.6016, 0.25], ["Ge", "8f", 0.2013, 0.0835, 0.7215], ["O", "8f", 0.1249, 0.4154, 0.1628], ["O", "8f", 0.1257, 0.2413, 0.6181], ["O", "8f", 0.1372, 0.0279, 0.9611]], "relaxed_in": "r²SCAN", "starting_structure": "a calculated one from the Alexandria database"}, "values": {"mean_charges_e": {"Ag": 1.02, "Ca": 1.62, "Ge": 2.48, "O": -1.27}, "charges_of_unlike_sites_e": {"O1": -1.3, "O2": -1.21, "O3": -1.3}, "mean_basin_volumes_Å3": {"Ag": 17.2, "Ca": 11.5, "Ge": 8.0, "O": 15.4}}, "ground_state": {"method": "r²SCAN", "program": "our DFT code", "energy_above_hull_meV_per_atom": 67, "magnetic_order": "antiferromagnetic", "kind_of_order_is_decided_in_this_method": false}, "notes_on_the_results": {"notes": ["The remaining notes are on the crystal's structure and ground state.", "The magnetic order is undecided, since the lowest states are too close to rank with confidence.", "The gap depends on the order: in r²SCAN and on the same k-points, another state, with a net moment of 1.0 μB per formula unit, has a gap that is 0.15 eV narrower.", "Without a U, the gap in r²SCAN of a compound with moments on an open d shell can be several times too narrow."]}, "run_times": {"this_property": ["Our DFT code, r²SCAN single point with Bader charges (40 atoms, 72 k-points, spin-polarised): 2.0 min on 16 vCPUs (AMD EPYC)."]}}